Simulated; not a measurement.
{"formula": "La4Ga2C", "space_group": "I4/mmm", "property": "plasma frequency and Fermi velocity", "method": {"name": "r²SCAN", "program": "The DFT code and BoltzTraP2 26.3.1", "known_error": "In our tests on 28 metals, its plasma frequencies missed the measured ones by 13% in the median and were mostly too high, most of all in the magnets Fe and FeSn, at 1.7 and 2.6 times the measured."}, "notes": ["BoltzTraP2 interpolated the bands from 4408 irreducible k-points. The sums over the Fermi surface are at 300 K, without spin–orbit coupling. The plasma frequency is Drude's, unscreened. All electrons are taken to have one mean free path λ, which isn't calculated. Correlations that make electrons heavier are left out."], "caution": "Some of these results are doubtful; see the notes after them.", "structure": {"cell": {"a": 5.289, "c": 14.682}, "sites": [["La", "4c", 0, 0.5, 0], ["La", "4e", 0, 0, 0.1745], ["Ga", "4e", 0, 0, 0.3802], ["C", "2a", 0, 0, 0]], "relaxed_in": "r²SCAN", "starting_structure": "a calculated one from the Alexandria database"}, "values": {"plasma_frequency_eV": 0.82, "rms_fermi_velocity_1e5_m_per_s": 2.67, "resistivity_times_mean_free_path_1e-16_ohm_m2": 225, "lowest_plasma_frequency_eV": 0.6, "highest_plasma_frequency_eV": 1.13, "resistivity_times_mean_free_path_along_best_axis_1e-16_ohm_m2": 131, "resistivity_times_mean_free_path_along_worst_axis_1e-16_ohm_m2": 353}, "ground_state": {"method": "r²SCAN", "program": "dft", "energy_above_hull_meV_per_atom": 77, "magnetic_order": "none"}, "notes_on_the_results": {"notes": ["The plasma frequency is 0.60 eV in the ab plane and 1.13 along c, with a root mean square of 0.82. On their own k-mesh, these sums have 0.10 states per eV and atom at the Fermi level.", "The resistivity times λ is 353 × 10⁻¹⁶ Ω m² in the ab plane and 131 along c, with a harmonic mean of 225.", "In this method it has few carriers, whose number rests on a slight overlap of the bands, so these figures are only rough.", "The remaining notes are on the crystal's structure and ground state.", "The ground state's bands, in r²SCAN, touch or overlap only slightly, and that functional can close a real gap."]}, "run_times": {"this_property": ["r²SCAN single point with band energies, 2 runs (7 atoms, 243 k-points): 11 s (bands at 100 k-points) and 18 s (bands at 46 k-points) on 4 vCPUs.", "r²SCAN single point with band energies, 10 runs (7 atoms, 243 k-points): from 9 s (bands at 264 k-points) to 49 s (bands at 2,204 k-points) on 16 vCPUs, summing to 4.1 min.", "BoltzTraP2, band interpolation and Boltzmann transport, 5 runs (7 atoms): from 4 s (6 bands, 46 irreducible k-points) to 26 s (7 bands, 1,635 irreducible k-points) on 4 vCPUs (AMD EPYC), summing to 44 s.", "BoltzTraP2, band interpolation and Boltzmann transport (7 atoms, 7 bands, 4,408 irreducible k-points): 88 s on 32 vCPUs (AMD EPYC).", "Together these used 2.0 vCPU-hours."]}}